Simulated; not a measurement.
{"formula": "LaMnSi2", "space_group": "Pnma", "property": "plasma frequency and Fermi velocity", "method": {"name": "r²SCAN", "program": "The DFT code and BoltzTraP2 26.3.1", "known_error": "In our tests on 28 metals, its plasma frequencies missed the measured ones by 13% in the median and were mostly too high, most of all in the magnets Fe and FeSn, at 1.7 and 2.6 times the measured."}, "notes": ["BoltzTraP2 interpolated the bands from 495 irreducible k-points. The sums over the Fermi surface are at 300 K, without spin–orbit coupling. The plasma frequency is Drude's, unscreened. All electrons are taken to have one mean free path λ, which isn't calculated. Correlations that make electrons heavier are left out.", "These are the figures of the magnetic order that is given, and can change much with that order.", "The remaining notes are on the crystal's structure and ground state.", "r²SCAN can give a metal moments that are too large, or that the real one lacks, and can choose the wrong order."], "caution": "The crystal's structure or ground state is in some doubt; see the notes after the results.", "values": {"plasma_frequency_eV": 1.63, "rms_fermi_velocity_1e5_m_per_s": 2.15, "resistivity_times_mean_free_path_1e-16_ohm_m2": 42.6, "lowest_plasma_frequency_eV": 1.43, "highest_plasma_frequency_eV": 1.94, "resistivity_times_mean_free_path_along_best_axis_1e-16_ohm_m2": 32.0, "resistivity_times_mean_free_path_along_worst_axis_1e-16_ohm_m2": 55.4}, "structure": {"cell": {"a": 7.554, "b": 3.971, "c": 10.485}, "sites": [["La", "4c", 0.1365, 0.25, 0.1286], ["Mn", "4c", 0.4966, 0.25, 0.896], ["Si", "4c", 0.1759, 0.25, 0.8167], ["Si", "4c", 0.2119, 0.25, 0.4299]], "relaxed_in": "r²SCAN", "starting_structure": "a calculated one from the Alexandria database"}, "ground_state": {"method": "r²SCAN", "program": "dft", "energy_above_hull_meV_per_atom": 28, "magnetic_order": "antiferromagnetic"}, "notes_on_the_results": {"notes": ["The plasma frequency is 1.94 eV along b, 1.48 along c and 1.43 along a, with a root mean square of 1.63. On their own k-mesh, these sums have 0.43 states per eV and atom at the Fermi level.", "The resistivity times λ is 32.0 × 10⁻¹⁶ Ω m² along b, 47.4 along c and 55.4 along a, with a harmonic mean of 42.6.", "The remaining notes are on the crystal's structure and ground state.", "Another structure of this formula, a measured one (COD 1518117) in space group Cmcm, lies 26 meV per atom below the crystal."]}, "run_times": {"this_property": ["r²SCAN single point with band energies, 5 runs (16 atoms, 300 k-points, spin-polarised): from 87 s (bands at 198 k-points) to 2.5 min (bands at 320 k-points) on 16 vCPUs (Intel Xeon), summing to 9.7 min.", "BoltzTraP2, band interpolation and Boltzmann transport, 3 runs (16 atoms, 14 bands): from 3 s (70 irreducible k-points) to 4 s (198 irreducible k-points) on 4 vCPUs (AMD EPYC), summing to 10 s.", "Together these used 2.6 vCPU-hours."]}}